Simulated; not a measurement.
{"formula": "Ca(OH)2", "space_group": "P-3m1", "property": "relaxed structure and ground state", "method": {"name": "B3LYP", "program": "dft", "in_general": "The crystal is relaxed with density functional theory in a plane-wave PAW code, using B3LYP, a hybrid functional that was fitted to molecules, with a fifth of exact exchange, with spin. DFT starts from a learned potential's guess (PET-MAD or PET-OMat) where that lies near the starting structure, and from the starting structure too where the guess goes far. A few collinear magnetic orders are tried wherever a moment survives, and the relaxation keeps the starting symmetry unless such an order lowers it. All this is at 0 K, for perfectly ordered crystals, without zero-point energy, spin–orbit coupling, a Hubbard U or long-range dispersion forces. Here r²SCAN relaxes each crystal first and searches its magnetic orders. B3LYP then relaxes it again on a coarser k-mesh, and its energy is corrected to the usual mesh by the change that r²SCAN shows between the two. In HSE06, where we tested it, that leaves an error of about 2 meV per atom in an insulator, and up to 20 in a metal. Where both functionals give a crystal no moments and a gap of over 0.15 eV, and r²SCAN shows that the coarser mesh displaces its structure, that is corrected in the same way."}, "values": {"volume_Å3_per_atom": 11.62, "density_g_per_cm3": 2.12, "formation_energy_eV_per_atom": -2.028, "band_gap_eV": 6.07, "least_direct_gap_eV": 6.07, "magnetic_order": "none"}, "structure": {"cell": {"a": 3.624, "c": 5.108}, "sites": [["Ca", "1a", 0, 0, 0], ["O", "2d", "1/3", "2/3", 0.2242], ["H", "2d", "1/3", "2/3", 0.4119]], "relaxed_in": "B3LYP", "starting_structure": "a measured one from the Crystallography Open Database", "before_relaxation": {"space_group": "P-3m1", "cell": {"a": 3.589, "c": 4.911}, "sites": [["Ca", "1a", 0, 0, 0], ["O", "2d", "1/3", "2/3", 0.2341], ["H", "2d", "1/3", "2/3", 0.4285]]}}, "measured": ["Measured at an unlisted temperature: a = 3.589 Å and c = 4.911 Å (Acta Crystallographica B 49, 812, 1993; COD 1001769). The relaxed volume is 6.0% larger. In the measured cell, the relaxed fractional coordinates put every atom within 0.09 Å of its measured place."], "notes_on_the_results": {"notes": ["Relaxed Ca(OH)₂: space group P-3m1, 5 atoms in the primitive cell, 11.62 Å³ per atom, 2.12 g/cm³", "Neighbours: Ca has 6 O at 2.38 Å [CaO₆ octahedron, angles 81 to 99°]. O has 1 H at 0.96 Å and 3 Ca at 2.38 Å. H has 1 O at 0.96 Å, and faces 3 O at 2.80 Å (O–H···O 132°, beyond van der Waals contact). The shortest Ca–Ca distance is 3.62 Å.", "The strongest bonds, judged by their lengths, form layers, and the shortest contact between those is H–H at 2.28 Å. Between atoms other than H it is O–O at 3.51 Å.", "Formation energy: −2.028 eV per atom, from fcc Ca (space group Fm-3m), O₂ molecules and H₂ molecules.", "Magnetism: no moments.", "r²SCAN had relaxed the crystal to 10.76 Å³ per atom.", "Band gap (B3LYP): 6.07 eV, direct, at Γ. On this structure r²SCAN's gap is 4.62 eV, and direct."]}, "run_times": {"this_calculation": ["r²SCAN single point, 3 runs (5 atoms): from 1 s (72 k-points) to 3 s (240 k-points, spin-polarised) on 4 vCPUs (Intel Xeon), summing to 6 s.", "r²SCAN relaxation, 2 runs (5 atoms): 4 s (864 k-points, 2 steps) and 7 s (240 k-points, 10 steps) on 4 vCPUs (Intel Xeon).", "B3LYP relaxation (5 atoms, 72 k-points, 9 steps): 69 s on 16 vCPUs (Intel Xeon).", "r²SCAN single point with band energies, 2 runs (5 atoms, 240 k-points): 2 s (bands at 117 k-points) and 2 s (bands at 3 k-points) on 4 vCPUs (Intel Xeon).", "B3LYP single point with band energies (5 atoms, 100 k-points, bands at 1 k-point): 3 s on 16 vCPUs (Intel Xeon).", "Together these used 21 vCPU-minutes."]}}